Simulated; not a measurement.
{"subject": "Diffusion of one Si adatom on bare RuAl(110)", "series": ["Adatoms on bare RuAl(110), in which the adatom changes", "Si adatoms on bare faces of compounds and semiconductors, in which the substrate changes"], "substrate": "The cell has Al₃₂Ru₃₂ and one adatom, in 11.91 × 10.31 Å at 125°, and is 21.8 Å high. The slab was cut from the bulk crystal, with 4 atomic layers. The lowest 2 are held at the bulk's places. Its lattice constants are r²SCAN+rVV10's. In r²SCAN+rVV10 this slab is slightly lower with weak magnetic moments, which may be an artefact of the functional. The clean slab was relaxed in each semilocal method, also from one random shake, which found nothing lower by over 0.02 eV.", "method": {"rev-vdW-DF2": "Plane-wave PAW in the DFT code, with a cutoff of 420 eV (the middle of a smooth one), 3 × 3 k-points centred on Γ, Gaussian smearing of 0.15 eV extrapolated to zero, and a dipole correction. Sites and saddles were run without spin, unless a test of each found a lower magnetic state. Each site and saddle is converged to 0.03 eV/Å on DFT's own forces, and each saddle's DFT curvature along its path is negative or nearly zero, unless a doubt says otherwise. Forces had an SCF tolerance of 1e-6 eV an atom, which is looser than the default. Each energy had the default, and the program's search for lower electronic states. In a magnetic slab that search keeps the order of the slab's moments.", "r²SCAN+rVV10": "Converged in the same way in the same cell, with a cutoff of 450 eV. Its points began at rev-vdW-DF2's, and it had no search of its own for other sites or paths.", "RPBE": "Converged in the same way in the same cell, with a cutoff of 420 eV. Its points began at rev-vdW-DF2's, and it had no search of its own for other sites or paths.", "search": "The learned potential PET-MAD-S v1.6.0 and then PET-OMat-S v1.0.0, corrected to this case's 14 rev-vdW-DF2 points, proposed the structures. From 9 unlike places it found 2 sites and traced 2 paths between sites. Exchange with the surface's atoms isn't covered. Every energy here is DFT's, but which sites a saddle joins, and the stability of each point in other directions, rest on that corrected potential.", "left_out": "The energies have no zero-point or thermal part, and no spin–orbit coupling. The cell is neutral, and the surface has no defects but those named."}, "known_errors": ["Against 87 measured barriers on flat faces, mostly of metals, r²SCAN+rVV10's median error is 26% (0.08 eV), more often too high than too low, which misses our mark of 20%. Between cases that share an adatom or a substrate and differ by over 0.1 eV, it has the right order in 169 of 186 pairs, with a mean error of 47% of the mean difference. The measurements have errors too, and those of different laboratories sometimes differ severalfold. Only 9 of them aren't on metals (Ge(001), Si(001), TiO2(110), graphene), and there the median error is 31% (0.09 eV), or 26% in PBEsol.", "Against 26 measured adsorption energies of metal atoms, nearly all on metals, r²SCAN+rVV10's median error is 26% (0.53 eV; always guessing the measured median gives 15%), and it binds too strongly in 21. That misses our mark of 10%.", "A harder search from other starts, begun on another potential, was made for 19 random cases of this sort (4 slower ones, on the less symmetric faces above all, had not ended, and may do worse). It changed 1 of 18 barriers by over 0.03 eV (+0.12 eV), and 3 more had a value in only one of the searches. Rearranged structures are only met by chance, and it met one over 0.1 eV below the usual search's lowest in 4 of those cases. In one its lowest site was 0.1 eV (3%) lower.", "Thicker or wider slabs of this sort weren't tried with an adatom."], "meanings": "An adsorption energy is from the clean slab and the free atom, and is negative where the atom binds. A barrier for hopping is the highest saddle on the lowest route that was found from the adatom's lowest site to a copy of it, less that site's energy. A structure counts as rearranged, and not as a site, if an atom of the slab has left its place, or if the adatom lies over 2 Å below where it would touch the slab from above (by covalent radii).", "doubts": ["Some of these results are doubtful; see the notes after them."], "energies_eV": {"barrier for hopping, in the easiest direction": {"rev-vdW-DF2": 1.237, "r²SCAN+rVV10": 1.369, "RPBE": 1.19}, "adsorption energy": {"rev-vdW-DF2": -5.683, "r²SCAN+rVV10": -5.943, "RPBE": -5.178}}, "agreement_between_methods": ["The barrier for hopping spans 0.179 eV among these 3 methods, or 14% of their mean size.", "The adsorption energy spans 0.765 eV among these 3 methods, or 14% of their mean size.", "They agree on the sign of each energy that more than one of them gives."], "rates_per_second": {"about": "At 25, 100, 250 and 400 °C, for crossing one copy of that saddle from the site that its barrier counts from, by transition-state theory with no tunnelling or recrossing. Every method takes rev-vdW-DF2's prefactors, which treat the adatom alone, on a held slab, as a quantum harmonic oscillator. The prefactors haven't been checked against measurements, and an error of 0.1 eV in a barrier changes a rate 49-fold at 25 °C and 5.6-fold at 400 °C.", "hopping, in the easiest direction": {"prefactor": "1.2e13, 1.2e13, 1.1e13, 1.1e13 (from vibrations of 4.8, 8.2 and 10.3 THz at the site, and 3.4 and 10.6 THz across the saddle)", "rev-vdW-DF2": "1.5e-8, 2.3e-4, 1.4e1, 6.2e3", "r²SCAN+rVV10": "8.7e-11, 3.8e-6, 7.4e-1, 6.4e2", "RPBE": "9.3e-8, 9.9e-4, 3.9e1, 1.4e4", "fastest_over_slowest": "1.1e3, 2.6e2, 53, 22"}}, "routes_in_rev-vdW-DF2": {"barrier for hopping, in the easiest direction": "Routes of this height span the whole plane. On the corrected potential one of them has 2 moves, of 2.6 and 2.6 Å, and advances by (0.0, 4.2) Å."}, "sites_and_saddles_in_rev-vdW-DF2": {"lowest site": {"nearest_neighbours_A": "2 Ru at 2.28", "height_over_the_clean_slab's_outermost_atom_A": 1.71, "most_displaced_atom_of_the_slab": "Ru, by 0.09 Å", "adatom's_Bader_charge_e": 0.38, "adatom's_Hirshfeld_moment_muB": 0.0, "change_in_the_work_function_eV": -0.01, "atoms_around_the_adatom_A": "Si 0.00 0.00 0.00; Ru -1.55 0.00 -1.68; Ru 1.55 0.00 -1.68; Al 0.00 2.12 -1.74; Al 0.00 -2.12 -1.74; Al 0.00 0.00 -3.81; Al 2.98 2.13 -1.70; Al -2.98 -2.13 -1.70; Al -2.98 2.13 -1.70; Al 2.98 -2.13 -1.70"}, "saddle of the hop": {"energy_over_the_lowest_site_eV": 1.237, "nearest_neighbours_A": "1 Ru at 2.24", "height_over_the_clean_slab's_outermost_atom_A": 1.96, "most_displaced_atom_of_the_slab": "Al, by 0.10 Å", "adatom's_Bader_charge_e": 0.24, "adatom's_Hirshfeld_moment_muB": 0.0, "change_in_the_work_function_eV": 0.05, "adatom's_rough_share_of_the_motion_along_the_path": 0.92, "atoms_around_the_adatom_A": "Si 0.00 0.00 0.00; Ru 0.29 -1.13 -1.92; Al -1.30 0.99 -2.03; Al 1.77 0.99 -1.96; Ru -2.75 -1.15 -1.98; Ru 0.24 3.07 -1.98; Al -1.24 -3.22 -1.96; Ru 3.23 -1.16 -2.01; Al 1.74 -3.26 -1.96; Ru 0.25 0.93 -4.07"}, "other site 1": {"energy_over_the_lowest_site_eV": 0.884, "nearest_neighbours_A": "2 Ru at 2.44, 2 Al at 2.45", "height_over_the_clean_slab's_outermost_atom_A": 1.63, "most_displaced_atom_of_the_slab": "Al, by 0.25 Å", "adatom's_Bader_charge_e": -0.28, "adatom's_Hirshfeld_moment_muB": 0.0, "change_in_the_work_function_eV": 0.11, "atoms_around_the_adatom_A": "Si 0.00 0.00 0.00; Ru 0.00 -1.94 -1.49; Ru 0.00 1.94 -1.49; Al -1.70 0.00 -1.76; Al 1.70 0.00 -1.76; Ru 0.00 0.00 -3.74; Ru 3.05 -2.15 -1.67; Ru 3.05 2.15 -1.67; Ru -3.05 2.15 -1.67; Ru -3.05 -2.15 -1.67"}}, "clean_surface": {"work_function_eV": {"rev-vdW-DF2": 4.91, "r²SCAN+rVV10": 4.83, "RPBE": 4.59}, "top_layer's_d_band_centre_from_the_Fermi_level_eV": {"rev-vdW-DF2": {"Ru": -0.86}}, "largest_Hirshfeld_moment_of_an_atom_muB": {"rev-vdW-DF2": 0.0, "r²SCAN+rVV10": 0.32, "RPBE": 0.0}}, "free_atom": {"moment_muB": {"rev-vdW-DF2": 2.0, "r²SCAN+rVV10": 2.0, "RPBE": 2.0}}, "notes_on_the_results": {"doubts": ["For the lowest site and saddle of the hop, the program warned in r²SCAN+rVV10 that it couldn't confirm the electronic state as the lowest.", "The clean slab is magnetic in r²SCAN+rVV10 (up to 0.32 μB on an atom), but not in rev-vdW-DF2 and RPBE. That magnetism may be an error of the functional, which its values then carry."]}, "run_times": ["r²SCAN+rVV10 relaxation of a clean slab (64 atoms): 1,254 s on 16 vCPUs (AMD EPYC).", "rev-vdW-DF2 relaxation of a clean slab, 2 runs (64 atoms): 90 to 283 s each on 16 vCPUs (AMD EPYC).", "search for sites and paths on the learned potential PET-MAD-S v1.6.0 (65 atoms): 71 s on 8 vCPUs (AMD EPYC).", "rev-vdW-DF2 single points that steer the search in the DFT code, 2 runs (65 atoms): 18 s each on one H100.", "search for sites and paths on the learned potential PET-OMat-S v1.0.0, corrected to the DFT points so far, 2 runs (65 atoms): 139 to 164 s each on 8 vCPUs (AMD EPYC).", "rev-vdW-DF2 points that settle a minimum, and its search for lower states, in the DFT code, 2 runs (65 atoms): 27 to 38 s each on one H100.", "rev-vdW-DF2 points that settle a saddle, and its search for lower states, in the DFT code (65 atoms): 35 s on one H100.", "rev-vdW-DF2 single point of a clean slab, with the search for lower states, in the DFT code (64 atoms): 183 s on 16 vCPUs (AMD EPYC).", "rev-vdW-DF2 states of a free atom in the DFT code (1 atoms): 184 s on 8 vCPUs (AMD EPYC).", "rev-vdW-DF2 single points for the adatom's vibrations in the DFT code, 2 runs (65 atoms): 20 to 24 s each on one H100.", "r²SCAN+rVV10 single point of a clean slab, with the search for lower states, in the DFT code (64 atoms): 363 s on 16 vCPUs (AMD EPYC).", "r²SCAN+rVV10 states of a free atom in the DFT code (1 atoms): 172 s on 8 vCPUs (AMD EPYC).", "r²SCAN+rVV10 points that settle a minimum, and its search for lower states, in the DFT code (65 atoms): 49 s on one H100.", "r²SCAN+rVV10 points that settle a saddle, and its search for lower states, in the DFT code (65 atoms): 83 s on one H100.", "RPBE relaxation of a clean slab, 2 runs (64 atoms): 79 to 199 s each on 16 vCPUs (AMD EPYC).", "RPBE single point of a clean slab, with the search for lower states, in the DFT code (64 atoms): 186 s on 16 vCPUs (AMD EPYC).", "RPBE states of a free atom in the DFT code (1 atoms): 31 s on 8 vCPUs (AMD EPYC).", "RPBE points that settle a minimum, and its search for lower states, in the DFT code (65 atoms): 22 s on one H100.", "RPBE points that settle a saddle, and its search for lower states, in the DFT code (65 atoms): 28 s on one H100."]}